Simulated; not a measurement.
{"material": "amorphous Hf₂Si₂O₅N₂", "defect": "Mn in place of Si", "method": "These results are calculated by density functional theory, in the hybrid HSE06 unless a key names another functional. The film is modelled by 6 periodic cells, with no surface, which were chosen from 12 for a low energy, a wide gap and few dangling bonds. First the learned potential PET-MAD-S 1.6 quenched them from the melt at about 70 K/ps, with springs to keep hot anions from pairing. r²SCAN then aged each by keeping whichever of over 100 local disturbances lowered it, and r²SCAN+rVV10 relaxed it to zero stress. Plain r²SCAN then relaxed its atoms once more. Each site is a random Si atom of a cell. The film only relaxes about the defect, and isn't melted or annealed with it, so an impurity that was there during growth may be bonded otherwise. Our plane-wave PAW DFT code relaxed each charge at fixed volume and spin, first in r²SCAN (500 eV) from distorted starts and from the neighbouring charges' structures, and then in HSE06 (450 eV) from the best of those, at Γ. Spin–orbit coupling and zero-point motion are left out. Charged cells have Kumagai and Oba's correction, and vertical levels that of Gake et al., both in our own code, with the film's dielectric constants from perturbation theory in r²SCAN, at Γ in one to three of its cells.", "known_error": "In our tests, mostly on vacancies, H and main-group guests in oxides and nitrides, a site's thermodynamic level in HSE06 moved by 0.05 eV in VASP at the same structures (root mean square), by 0.2 in a cell four times as large, and by 0.2 with 60% more starts, which moved a mean of six sites by 0.1. Most hardly moved, and a few by 1 eV or more. Those starts moved HSE06's vertical levels by 0.4 eV, and formation energies in both HSE06 and r²SCAN by 0.2, apart from two sites in Si₃N₄. Where we compared them, HSE06's gaps of such cells lay from about 1.5 eV under measured ones (SiO₂ and AlN) to about 1 over (Nb₂O₅), so whether a level near an edge is in a real film's gap isn't settled.", "check_against_measurements": "We found no measured level of an identified defect in an amorphous nitride. In HSE06, eleven vertical levels in amorphous oxides were 0.9 eV from measured absorption, photoemission and detrapping energies (root mean square), which misses our bar of 0.6, though an absorption also has the attraction that these leave out. The error in a change was 1.2 eV, against 2.1 for predicting none. HSE06's thermodynamic levels in two silicate glasses failed against redox potentials in melts: under 80% of pairs were in order, and changes were worse than predicting none. A melt compensates each charge and these cells don't, and the errors follow the defect's charge, by about 1 eV for each unit.", "definitions": "A level is the Fermi level at which two relaxed charges are equal in energy, whatever barrier lies between them. A vertical level keeps the atoms of its first charge, and has no attraction between electron and hole. Each method's edges are its own highest filled and lowest empty levels of the same cell with nothing added. They can be tail states, and they and the film's own traps can lie on the miscoordinated atoms that a fast quench leaves. U is the level at which a charge gains an electron less that at which it loses one. It is given only at sites where every carrier is on or beside the defect, and the spin on the Mn changes in both steps with no bond between anions made or broken, so its mean needn't be the difference of the mean levels. A carrier counts as spread if under about half of it lies in a sphere of 15 atoms' volume. So small a cell can't hold a shallow, hydrogen-like state. A state with no unpaired electron is spin-restricted. Each method has its own state of each charge, which is the lowest that it found, except that one with a spread carrier has to be 0.7 eV lower to count, and one with a carrier trapped elsewhere 0.5 eV. Charges that weren't tried can be lower, as the film itself can trap further carriers. A bond is any contact within 0.45 Å of the covalent radii's sum that no third atom bridges at over 80°. Formation energies have the Fermi level at the method's own valence edge, and exchange atoms with δ-Mn and Si. They leave out what the glass itself gained, where undoing the defect shows a gain. If the Mn held all the change, its formal valence would be the charge plus 4. An atom's spin or share is that in its Voronoi cell.", "charges_tried": ["+1", "0", "−1", "−2"], "site": "5 of 6", "place_angstrom": [8.0, 3.52, 8.86], "bonds_of_the_Si_that_was_there_in_r2scan": "O at 1.63, O at 1.64, O at 1.66, N at 1.71 Å", "the_host_cells_atoms_by_number_of_bonds_in_r2scan": {"Hf": {"4": 2, "5": 2, "6": 10, "7": 6}, "N": {"3": 11, "4": 8, "5": 1}, "O": {"2": 23, "3": 24, "4": 3}, "Si": {"4": 20}}, "structure_before_relaxing_made_from_the_r2scan_host": {"lattice_angstrom": [[10.618, -0.481, -0.106], [-0.513, 11.614, -0.284], [-0.089, -0.256, 11.61]], "positions_angstrom": {"Hf1": [6.09, 10.87, 4.7], "Hf2": [5.88, 0.7, 11.68], "Hf3": [9.76, 3.67, 6.21], "Hf4": [1.76, 4.45, 9.17], "Hf5": [2.47, 8.96, 8.69], "Hf6": [9.91, 1.91, 2.24], "Hf7": [1.46, 0.13, 4.27], "Hf8": [2.86, 9.08, 4.97], "Hf9": [1.27, 7.53, 0.09], "Hf10": [4.61, 1.4, 3.72], "Hf11": [6.99, 8.47, 8.68], "Hf12": [1.08, 6.0, 3.4], "Hf13": [9.9, 6.25, 8.95], "Hf14": [1.81, 0.58, 9.73], "Hf15": [5.32, -0.4, 8.41], "Hf16": [8.43, -0.03, 9.3], "Hf17": [5.89, 6.72, 4.88], "Hf18": [1.42, 6.44, 6.51], "Hf19": [10.07, 9.62, 10.82], "Hf20": [10.38, 9.17, 7.0], "N21": [6.14, 7.63, 6.65], "N22": [10.36, 0.13, 10.39], "N23": [6.43, 0.44, 9.86], "N24": [4.68, 5.22, 5.79], "N25": [2.71, 1.22, 2.49], "N26": [1.7, 9.86, 3.48], "N27": [3.56, 3.17, 3.98], "N28": [1.33, 4.07, 2.5], "N29": [8.08, 9.82, 10.1], "N30": [0.23, 5.09, 7.69], "N31": [3.77, 3.9, 9.77], "N32": [4.62, 10.05, 6.0], "N33": [8.84, 2.13, 9.4], "N34": [4.44, 7.88, 3.98], "N35": [3.41, 7.6, 6.94], "N36": [6.13, 10.68, 0.53], "N37": [3.26, 1.52, 11.28], "N38": [-0.24, 3.24, 0.46], "N39": [10.15, 5.33, 4.83], "N40": [0.63, 1.97, 3.83], "O41": [10.26, 7.29, 3.1], "O42": [2.8, 5.41, 7.72], "O43": [8.35, 2.83, 2.98], "O44": [2.47, 7.1, 2.05], "O45": [5.02, 6.34, 1.87], "O46": [7.47, 2.22, 0.49], "O47": [5.77, 5.27, 11.04], "O48": [8.82, 7.84, 8.15], "O49": [6.4, 3.51, 9.19], "O50": [4.63, 1.17, 7.47], "O51": [4.69, 9.06, 8.51], "O52": [9.15, 0.14, 1.98], "O53": [9.87, 9.94, 2.9], "O54": [4.3, 8.8, 1.39], "O55": [5.83, 2.0, 2.27], "O56": [2.04, 4.97, 5.07], "O57": [7.78, 6.66, 4.2], "O58": [4.47, 3.91, 0.88], "O59": [8.12, 3.71, 7.21], "O60": [2.02, 1.0, 7.81], "O61": [5.23, 5.86, 8.55], "O62": [1.74, 7.43, 4.76], "O63": [2.45, 8.1, 10.43], "O64": [8.56, 4.93, 9.47], "O65": [5.99, 1.1, 5.02], "O66": [6.79, 4.5, 1.77], "O67": [2.13, 4.4, -0.09], "O68": [7.2, 9.95, 3.24], "O69": [10.13, 1.73, 6.39], "O70": [0.36, 5.96, 1.21], "O71": [8.37, 9.26, 0.91], "O72": [1.72, 9.71, 6.63], "O73": [3.01, 10.9, 9.09], "O74": [3.08, 0.7, 5.34], "O75": [7.27, -1.31, 8.09], "O76": [9.26, 10.97, 7.5], "O77": [0.87, 5.91, 10.16], "O78": [10.39, 10.8, 5.43], "O79": [0.55, 10.12, 9.12], "O80": [3.05, 3.07, 6.58], "O81": [-0.44, 8.03, 10.62], "O82": [4.67, 10.92, 3.02], "O83": [0.99, 2.65, 9.65], "O84": [9.69, 7.99, 5.55], "O85": [0.76, 7.8, 7.92], "O86": [1.76, -0.21, 0.22], "O87": [0.51, 9.14, 1.12], "O88": [6.41, 8.04, 10.59], "O89": [8.33, -0.1, 5.69], "O90": [3.76, 11.34, 0.65], "Si91": [7.13, 2.93, 1.91], "Si92": [9.35, 6.81, 4.5], "Si93": [3.2, 1.47, 6.83], "Si94": [5.55, 5.13, 0.95], "Si95": [10.17, 1.83, 10.39], "Si96": [4.04, 7.54, 2.38], "Si97": [8.38, 10.25, 2.23], "Si98": [0.35, 9.21, 2.73], "Si99": [4.81, 8.63, 6.88], "Si100": [9.75, 0.18, 6.35], "Si101": [7.07, 9.29, 11.37], "Si102": [0.84, 4.42, 0.93], "Si103": [4.27, 6.06, 7.24], "Si104": [4.78, 10.32, 1.49], "Si105": [3.4, 3.22, 11.27], "Si106": [2.08, 2.71, 3.21], "Si107": [3.43, 4.12, 5.36], "Si108": [5.3, 4.61, 9.61], "Si109": [2.92, 0.67, 0.92], "Mn110": [8.0, 3.52, 8.86]}}, "gap_in_hse06_ev": 4.62, "gap_in_r2scan_ev": 3.65, "levels": [{"charges": "+1/0", "above_valence_edge_in_hse06_ev": 0.81, "below_conduction_edge_in_hse06_ev": 3.81, "above_valence_edge_in_r2scan_ev": 0.75}, {"charges": "0/−1", "above_valence_edge_in_hse06_ev": 1.31, "below_conduction_edge_in_hse06_ev": 3.31, "above_valence_edge_in_r2scan_ev": 0.99}, {"charges": "−1/−2", "above_valence_edge_in_hse06_ev": 2.36, "below_conduction_edge_in_hse06_ev": 2.26, "above_valence_edge_in_r2scan_ev": 2.1}], "vertical_levels": [{"from_charge": "+1", "to_charge": "0", "above_valence_edge_in_hse06_ev": 2.48, "below_conduction_edge_in_hse06_ev": 2.14}, {"from_charge": "0", "to_charge": "−1", "above_valence_edge_in_hse06_ev": 2.41, "below_conduction_edge_in_hse06_ev": 2.21}, {"from_charge": "−1", "to_charge": "0", "above_valence_edge_in_hse06_ev": 0.18, "below_conduction_edge_in_hse06_ev": 4.44}, {"from_charge": "−1", "to_charge": "−2", "above_valence_edge_in_hse06_ev": 3.54, "below_conduction_edge_in_hse06_ev": 1.08}, {"from_charge": "−2", "to_charge": "−1", "above_valence_edge_in_hse06_ev": 1.31, "below_conduction_edge_in_hse06_ev": 3.31}], "u_by_charge_in_hse06_ev": {"0": 0.5, "−1": 1.05}, "states_in_hse06": [{"charge": "+1", "unpaired_electrons": 2, "carriers": "on or beside the defect", "lowest_of_the_charges_tried_at_fermi_levels": "below 0.81 eV", "formation_energy_in_r2scan_ev": 3.29, "correction_included_in_hse06_ev": 0.19, "bonds_of_the_added_Mn": "N at 1.68, O at 1.70, O at 1.72, O at 1.73 Å", "atoms_with_most_spin": [{"atom": "Mn110", "spin": 1.96}, {"atom": "N33", "spin": -0.12, "from_the_added_atom_angstrom": 1.7, "bonds": "Mn at 1.68, Si at 1.77, Hf at 2.34 Å"}], "other_minima": [{"uncorrected_energy_over_this_in_hse06_ev": -0.02, "unpaired_electrons": 4, "carriers": "some trapped elsewhere in the film"}, {"uncorrected_energy_over_this_in_hse06_ev": 0.42, "unpaired_electrons": 2, "carriers": "some trapped elsewhere in the film"}, {"uncorrected_energy_over_this_in_hse06_ev": 0.43, "unpaired_electrons": 4, "carriers": "some trapped elsewhere in the film"}], "unpaired_electrons_tried_in_either_method": [0, 2, 4], "starts": {"HSE06": 4, "r²SCAN": 16}, "largest_force_ev_per_angstrom": 0.027, "relaxed_positions_of_atoms_that_moved_over_0.15_angstrom": {"N21": [6.03, 7.51, 6.69]}}, {"charge": "0", "unpaired_electrons": 3, "carriers": "on or beside the defect", "lowest_of_the_charges_tried_at_fermi_levels": "above 0.81 eV and below 1.31 eV", "formation_energy_in_r2scan_ev": 4.04, "bonds_of_the_added_Mn": "O at 1.78, O at 1.82, N at 1.86, O at 2.15 Å", "atoms_with_most_spin": [{"atom": "Mn110", "spin": 3.61}, {"atom": "N33", "spin": -0.74, "from_the_added_atom_angstrom": 1.9, "bonds": "Si at 1.78, Mn at 1.86, Hf at 2.37 Å"}], "unpaired_electrons_tried_in_either_method": [1, 3], "starts": {"HSE06": 1, "r²SCAN": 14}, "largest_force_ev_per_angstrom": 0.038, "relaxed_positions_of_atoms_that_moved_over_0.15_angstrom": {"Hf1": [6.33, 11.01, 4.93], "Hf11": [7.11, 7.59, 8.82], "Hf15": [5.33, -0.3, 8.25], "Hf16": [8.33, -0.15, 9.12], "N22": [10.22, 0.07, 10.31], "N29": [7.94, 9.65, 9.87], "O45": [5.02, 6.25, 2.07], "O47": [5.53, 5.4, 11.16], "O48": [8.95, 7.94, 8.05], "O49": [6.3, 3.52, 9.53], "O51": [4.84, 9.18, 8.51], "O59": [8.16, 3.83, 6.9], "O64": [8.02, 5.75, 9.04], "O69": [10.23, 1.75, 6.61], "O71": [8.4, 9.42, 0.79], "O75": [7.19, -0.42, 7.38], "O76": [9.21, 10.89, 7.35], "O77": [0.74, 5.84, 10.19], "O78": [10.58, 10.83, 5.46], "O88": [6.45, 7.86, 10.74], "O89": [8.7, 0.13, 5.26], "Si100": [9.9, 0.22, 6.28], "Si108": [5.18, 4.65, 9.75], "Mn110": [7.86, 3.64, 8.68]}}, {"charge": "−1", "unpaired_electrons": 4, "carriers": "on or beside the defect", "lowest_of_the_charges_tried_at_fermi_levels": "above 1.31 eV and below 2.36 eV", "formation_energy_in_r2scan_ev": 5.03, "correction_included_in_hse06_ev": 0.01, "bonds_of_the_added_Mn": "O at 1.79, N at 1.83, O at 1.87 Å", "atoms_with_most_spin": [{"atom": "Mn110", "spin": 3.91}, {"atom": "N33", "spin": -0.15, "from_the_added_atom_angstrom": 1.8, "bonds": "Si at 1.70, Mn at 1.83, Hf at 2.18 Å"}], "other_minima": [{"uncorrected_energy_over_this_in_hse06_ev": 0.09, "unpaired_electrons": 4}], "unpaired_electrons_tried_in_either_method": [0, 2, 4], "starts": {"HSE06": 2, "r²SCAN": 25}, "largest_force_ev_per_angstrom": 0.037, "relaxed_positions_of_atoms_that_moved_over_0.15_angstrom": {"Hf1": [6.34, 11.04, 4.97], "Hf11": [7.07, 7.76, 8.88], "Hf16": [8.39, -0.11, 9.16], "N23": [6.45, 0.27, 9.89], "N29": [7.98, 9.68, 9.97], "N30": [0.06, 5.13, 7.68], "N35": [3.53, 7.72, 7.06], "O42": [2.67, 5.49, 7.73], "O48": [8.94, 8.05, 8.05], "O49": [6.14, 3.52, 8.98], "O51": [5.23, 9.14, 8.5], "O59": [7.99, 3.81, 6.74], "O61": [5.1, 5.99, 8.63], "O63": [2.41, 7.96, 10.35], "O64": [7.94, 5.97, 9.15], "O69": [10.27, 1.8, 6.55], "O71": [8.43, 9.4, 0.87], "O75": [7.23, -0.34, 7.4], "O77": [0.64, 5.79, 10.18], "O78": [10.57, 10.85, 5.46], "O88": [6.42, 7.91, 10.84], "O89": [8.71, 0.17, 5.26], "Si99": [5.02, 8.64, 6.94], "Si100": [9.92, 0.26, 6.28], "Mn110": [7.84, 3.21, 8.51]}}, {"charge": "−2", "unpaired_electrons": 5, "carriers": "on or beside the defect", "lowest_of_the_charges_tried_at_fermi_levels": "above 2.36 eV", "formation_energy_in_r2scan_ev": 7.13, "correction_included_in_hse06_ev": 0.29, "bonds_of_the_added_Mn": "O at 1.91, N at 2.00, O at 2.02 Å", "atoms_with_most_spin": [{"atom": "Mn110", "spin": 4.61}], "unpaired_electrons_tried_in_either_method": [1, 3, 5], "starts": {"HSE06": 1, "r²SCAN": 17}, "largest_force_ev_per_angstrom": 0.023, "relaxed_positions_of_atoms_that_moved_over_0.15_angstrom": {"Hf1": [6.33, 11.05, 4.96], "Hf3": [9.65, 3.67, 6.04], "Hf4": [1.57, 4.4, 9.09], "Hf11": [7.07, 7.81, 8.89], "Hf13": [9.82, 6.31, 8.84], "Hf15": [5.38, -0.33, 8.28], "Hf16": [8.39, -0.02, 9.13], "Hf18": [1.22, 6.42, 6.43], "N21": [6.28, 7.56, 6.61], "N23": [6.43, 0.23, 9.88], "N29": [7.99, 9.7, 9.96], "N30": [0.0, 5.15, 7.65], "N31": [3.54, 4.0, 9.74], "N33": [8.87, 1.96, 9.41], "N35": [3.54, 7.73, 7.07], "O42": [2.62, 5.5, 7.69], "O47": [5.51, 5.41, 11.04], "O48": [8.94, 8.06, 8.04], "O49": [6.09, 3.47, 9.35], "O51": [5.32, 9.14, 8.47], "O59": [7.92, 3.92, 6.61], "O61": [5.08, 5.94, 8.58], "O63": [2.4, 7.95, 10.34], "O64": [7.92, 5.98, 9.13], "O69": [10.23, 1.8, 6.51], "O71": [8.43, 9.41, 0.86], "O75": [7.21, -0.27, 7.36], "O76": [9.21, 10.93, 7.33], "O77": [0.62, 5.77, 10.16], "O78": [10.57, 10.85, 5.44], "O88": [6.43, 7.94, 10.83], "O89": [8.71, 0.14, 5.22], "Si99": [5.04, 8.64, 6.93], "Si100": [9.9, 0.26, 6.26], "Si103": [4.12, 6.11, 7.28], "Si108": [5.11, 4.65, 9.64], "Mn110": [7.83, 3.44, 8.57]}}]}